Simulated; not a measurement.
{"formula": "MgF2", "space_group": "Pbcn", "property": "shifts of the vibrations at Γ with pressure", "method": {"name": "harmonic modes at Γ, from force constants by perturbation theory in r²SCAN, in cells with 2% less and more volume, with the shape and atoms relaxed", "program": "The DFT code, with our own scripts for the modes and their slopes", "known_error": "In our tests on 14 insulators without moments, half of 62 measured slopes, all under 10 cm⁻¹ per GPa, were met within 0.4, and nine in ten within 1.1."}, "notes": ["A Grüneisen parameter is −d ln ν/d ln V, and a slope is that times the frequency over the bulk modulus, both at zero pressure and 0 K.", "In our tests, two codes' Grüneisen parameters differed by up to 0.15 for lines above 170 cm⁻¹, and mostly by up to 0.4 for those from 90 to 150, and none under 90 was compared. For a line near 90 cm⁻¹ that pressure softens fast, they were −5.9 and −4.4.", "Polar modes are taken at their transverse frequencies.", "The remaining notes are on the crystal's structure and ground state.", "The gap of a halide in r²SCAN is typically 25 to 35% too narrow, by our tests."], "values": {"highest_mode_slope_cm-1_per_GPa": 6.7, "highest_mode_gruneisen_parameter": 1.29, "least_gruneisen_parameter_of_modes_from_50_cm-1": -0.8, "modes": [{"frequency_cm-1": 149, "symmetry": "B3g", "allowed_in": "Raman", "gruneisen_parameter": 0.7, "slope_cm-1_per_GPa": 1.0, "kinetic_energy_and_motion": "F 97%"}, {"frequency_cm-1": 161, "symmetry": "B1u", "allowed_in": "infrared", "gruneisen_parameter": -0.8, "slope_cm-1_per_GPa": -1.4, "kinetic_energy_and_motion": "F 93%"}, {"frequency_cm-1": 188, "symmetry": "Ag", "allowed_in": "Raman", "gruneisen_parameter": 0.3, "slope_cm-1_per_GPa": 0.6, "kinetic_energy_and_motion": "F 70%, Mg 30%"}, {"frequency_cm-1": 206, "symmetry": "B3u", "allowed_in": "infrared", "gruneisen_parameter": -0.15, "slope_cm-1_per_GPa": -0.3, "kinetic_energy_and_motion": "F 79%, Mg 21%"}, {"frequency_cm-1": 232, "symmetry": "B1g", "allowed_in": "Raman", "gruneisen_parameter": 1.01, "slope_cm-1_per_GPa": 2.3, "kinetic_energy_and_motion": "F 75%, Mg 25%"}, {"frequency_cm-1": 242, "symmetry": "Au", "allowed_in": "neither Raman nor infrared", "gruneisen_parameter": 0.46, "slope_cm-1_per_GPa": 1.1, "kinetic_energy_and_motion": "F 97%"}, {"frequency_cm-1": 245, "symmetry": "B3g", "allowed_in": "Raman", "gruneisen_parameter": 0.41, "slope_cm-1_per_GPa": 1.0, "kinetic_energy_and_motion": "Mg 74%, F 26%"}, {"frequency_cm-1": 254, "symmetry": "Ag", "allowed_in": "Raman", "gruneisen_parameter": 0.44, "slope_cm-1_per_GPa": 1.1, "kinetic_energy_and_motion": "F 71%, Mg 29%"}, {"frequency_cm-1": 256, "symmetry": "B1g", "allowed_in": "Raman", "gruneisen_parameter": 0.31, "slope_cm-1_per_GPa": 0.8, "kinetic_energy_and_motion": "F 68%, Mg 32%"}, {"frequency_cm-1": 261, "symmetry": "B2u", "allowed_in": "infrared", "gruneisen_parameter": 0.08, "slope_cm-1_per_GPa": 0.2, "kinetic_energy_and_motion": "F 79%, Mg 21%"}, {"frequency_cm-1": 275, "symmetry": "B3u", "allowed_in": "infrared", "gruneisen_parameter": 0.36, "slope_cm-1_per_GPa": 1.0, "kinetic_energy_and_motion": "Mg 52%, F 48%"}, {"frequency_cm-1": 283, "symmetry": "B1g", "allowed_in": "Raman", "gruneisen_parameter": 0.78, "slope_cm-1_per_GPa": 2.2, "kinetic_energy_and_motion": "Mg 63%, F 37%"}, {"frequency_cm-1": 285, "symmetry": "B2g", "allowed_in": "Raman", "gruneisen_parameter": 0.49, "slope_cm-1_per_GPa": 1.4, "kinetic_energy_and_motion": "F 90%"}, {"frequency_cm-1": 300, "symmetry": "Ag", "allowed_in": "Raman", "gruneisen_parameter": 1.56, "slope_cm-1_per_GPa": 4.6, "kinetic_energy_and_motion": "F 83%, Mg 17%"}, {"frequency_cm-1": 304, "symmetry": "B1u", "allowed_in": "infrared", "gruneisen_parameter": 2.02, "slope_cm-1_per_GPa": 6.1, "kinetic_energy_and_motion": "F 89%; stretches Mg–F"}, {"frequency_cm-1": 316, "symmetry": "Au", "allowed_in": "neither Raman nor infrared", "gruneisen_parameter": 0.63, "slope_cm-1_per_GPa": 2.0, "kinetic_energy_and_motion": "F 60%, Mg 40%"}, {"frequency_cm-1": 334, "symmetry": "B2g", "allowed_in": "Raman", "gruneisen_parameter": 1.57, "slope_cm-1_per_GPa": 5.2, "kinetic_energy_and_motion": "F 95%"}, {"frequency_cm-1": 335, "symmetry": "B3g", "allowed_in": "Raman", "gruneisen_parameter": 1.87, "slope_cm-1_per_GPa": 6.2, "kinetic_energy_and_motion": "F 97%"}, {"frequency_cm-1": 390, "symmetry": "B1g", "allowed_in": "Raman", "gruneisen_parameter": 1.72, "slope_cm-1_per_GPa": 6.6, "kinetic_energy_and_motion": "Mg 54%, F 46%; stretches Mg–F"}, {"frequency_cm-1": 400, "symmetry": "Au", "allowed_in": "neither Raman nor infrared", "gruneisen_parameter": 2.37, "slope_cm-1_per_GPa": 9.4, "kinetic_energy_and_motion": "F 70%, Mg 30%; stretches Mg–F"}, {"frequency_cm-1": 404, "symmetry": "B3u", "allowed_in": "infrared", "gruneisen_parameter": 1.72, "slope_cm-1_per_GPa": 6.9, "kinetic_energy_and_motion": "Mg 52%, F 48%; stretches Mg–F"}, {"frequency_cm-1": 406, "symmetry": "B2u", "allowed_in": "infrared", "gruneisen_parameter": 1.43, "slope_cm-1_per_GPa": 5.8, "kinetic_energy_and_motion": "F 79%, Mg 21%; stretches Mg–F"}, {"frequency_cm-1": 410, "symmetry": "B2g", "allowed_in": "Raman", "gruneisen_parameter": 1.16, "slope_cm-1_per_GPa": 4.7, "kinetic_energy_and_motion": "Mg 60%, F 40%"}, {"frequency_cm-1": 427, "symmetry": "B1u", "allowed_in": "infrared", "gruneisen_parameter": 1.96, "slope_cm-1_per_GPa": 8.3, "kinetic_energy_and_motion": "Mg 63%, F 37%; stretches Mg–F"}, {"frequency_cm-1": 433, "symmetry": "B1u", "allowed_in": "infrared", "gruneisen_parameter": 1.05, "slope_cm-1_per_GPa": 4.5, "kinetic_energy_and_motion": "Mg 80%, F 20%; stretches Mg–F"}, {"frequency_cm-1": 440, "symmetry": "Au", "allowed_in": "neither Raman nor infrared", "gruneisen_parameter": 1.2, "slope_cm-1_per_GPa": 5.2, "kinetic_energy_and_motion": "F 74%, Mg 26%; stretches Mg–F"}, {"frequency_cm-1": 440, "symmetry": "B2u", "allowed_in": "infrared", "gruneisen_parameter": 1.96, "slope_cm-1_per_GPa": 8.5, "kinetic_energy_and_motion": "F 81%, Mg 19%; stretches Mg–F"}, {"frequency_cm-1": 455, "symmetry": "B3g", "allowed_in": "Raman", "gruneisen_parameter": 1.67, "slope_cm-1_per_GPa": 7.5, "kinetic_energy_and_motion": "Mg 52%, F 48%; stretches Mg–F"}, {"frequency_cm-1": 455, "symmetry": "B3u", "allowed_in": "infrared", "gruneisen_parameter": 2.26, "slope_cm-1_per_GPa": 10.2, "kinetic_energy_and_motion": "F 63%, Mg 37%; stretches Mg–F"}, {"frequency_cm-1": 477, "symmetry": "Ag", "allowed_in": "Raman", "gruneisen_parameter": 2.13, "slope_cm-1_per_GPa": 10.0, "kinetic_energy_and_motion": "F 76%, Mg 24%; stretches Mg–F"}, {"frequency_cm-1": 493, "symmetry": "B3g", "allowed_in": "Raman", "gruneisen_parameter": 1.21, "slope_cm-1_per_GPa": 5.9, "kinetic_energy_and_motion": "Mg 67%, F 33%; stretches Mg–F"}, {"frequency_cm-1": 510, "symmetry": "B1g", "allowed_in": "Raman", "gruneisen_parameter": 1.97, "slope_cm-1_per_GPa": 9.9, "kinetic_energy_and_motion": "F 74%, Mg 26%; stretches Mg–F"}, {"frequency_cm-1": 525, "symmetry": "B2g", "allowed_in": "Raman", "gruneisen_parameter": 1.29, "slope_cm-1_per_GPa": 6.7, "kinetic_energy_and_motion": "F 76%, Mg 24%; stretches Mg–F"}], "bulk_modulus_GPa": 101, "percent_change_of_axes_for_1_percent_of_volume": {"a": 0.39, "b": 0.31, "c": 0.3}}, "measured": ["Measured: bulk modulus 69 GPa (α-PbO2 type)."], "structure": {"cell": {"a": 4.582, "b": 5.554, "c": 5.045}, "sites": [["Mg", "4c", 0, 0.1565, 0.25], ["F", "8d", 0.2297, 0.1151, 0.5822]], "relaxed_in": "r²SCAN", "starting_structure": "a calculated one from the Materials Cloud three-dimensional crystals database, as copied in the data set Massive Atomic Diversity"}, "ground_state": {"method": "r²SCAN", "program": "dft", "energy_above_hull_meV_per_atom": 7, "magnetic_order": "none"}, "notes_on_the_results": {"notes": ["A separate calculation of its harmonic spectrum, by frozen waves, found no imaginary mode at its own wavevectors.", "The remaining notes are on the crystal's structure and ground state.", "The crystal lies 7 meV per atom above another structure of this formula, one from the Materials Project in space group P4_2/mnm."]}, "run_times": {"this_property": ["r²SCAN relaxation in a fixed cell, 6 runs (12 atoms, 300 k-points): from 5 s (1 step) to 12 s (4 steps) on 16 vCPUs (AMD EPYC), summing to 45 s.", "r²SCAN DFPT Γ-point phonons with their ground state, 3 runs (12 atoms, 72 k-points): 13 to 17 s each on 16 vCPUs (AMD EPYC), summing to 45 s.", "Together these used 24 vCPU-minutes."]}}